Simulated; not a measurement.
{"formula": "SrAl2TiO6", "space_group": "C2/c", "property": "spin–orbit splittings at the band edges", "method": {"name": "r²SCAN with spin–orbit coupling", "program": "dft", "known_error": "In our tests on 11 semiconductors with no atom heavier than tellurium, r²SCAN's split-off energies were typically 5% under the measured ones (in Carrier and Wei, arXiv:cond-mat/0403409), while its gaps are usually too narrow, and its spin splittings have had only one test against measurement (Sakano et al., arXiv:1205.3005)."}, "notes": ["The bands, and so the gap, were made self-consistent with spin–orbit coupling, with no atom moved.", "The crystal has an inversion, which with time reversal keeps every level twofold, so no band's spins are split.", "Coordinates of k are in the reciprocal axes of the conventional cell.", "The remaining notes are on the crystal's structure and ground state.", "In a wide-gap oxide of Ti, V, Nb, Ta, Mo or W, the gap in r²SCAN is typically 0 to 15% below the measured edge of absorption, by our tests."], "structure": {"cell": {"a": 8.649, "b": 11.055, "c": 6.124, "beta": 115.66}, "sites": [["Sr", "4e", 0, 0.1077, 0.25], ["Al", "8f", 0.1263, 0.4278, 0.1646], ["Ti", "4e", 0, 0.7998, 0.25], ["O", "8f", 0.0904, 0.275, 0.0427], ["O", "8f", 0.1203, 0.4545, 0.4559], ["O", "8f", 0.1374, 0.089, 0.7014]], "relaxed_in": "r²SCAN", "starting_structure": "a calculated one from the Alexandria database"}, "values": {"r²SCAN_gap_without_the_coupling_eV": 4.48, "r²SCAN_gap_with_the_coupling_eV": 4.48, "valence_top_at": "near k = (0.67, 0, −0.42)", "conduction_bottom_at": "zone-boundary point k = (0, 1, 0)", "valence_spin_splitting_meV": 0, "valence_spin_splitting_coefficient_α_eV_Å": 0, "conduction_spin_splitting_meV": 0, "conduction_spin_splitting_coefficient_α_eV_Å": 0}, "ground_state": {"method": "r²SCAN", "program": "dft", "energy_above_hull_meV_per_atom": 105, "magnetic_order": "none"}, "notes_on_the_results": {"notes": ["Without the coupling, neither edge is a threefold level that lies clear of the other bands, so no split-off energy is given."]}, "run_times": {"this_property": ["r²SCAN+SOC single point with band energies (20 atoms, 36 k-points, with a search for the band edges over many further k-points): 13 s on 16 vCPUs (AMD EPYC)."]}}